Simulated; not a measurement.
{"material": "Gd₃Si₅ on InGaP₂(001)", "family": "semiconductors under one contact", "design": {"semiconductor": "InGaP2", "face": "(001)", "contact": "Gd3Si5"}, "name": "Gd₃Si₅ on InGaP₂(001)", "semiconductor": "InGaP2", "semiconductor_face": "(001)", "contact": "Gd3Si5", "contact_structure": "AlB₂ type with ordered vacancies", "contact_space_group": "P-62m", "spin": "none, so any magnetic order is left out", "terminating_element": null, "segregated_element": null, "method": "Periodic cells of alternating semiconductor and contact, each with two interfaces and its own orientation of the contact, which takes the strain. The learned potential PET-MAD chose each cell's endings and arrangement. Our DFT code then relaxed all but the semiconductor's middle in r²SCAN (PAW, 480 eV). A barrier joins r²SCAN's Fermi level to the bulk's HSE06 band edges through the electrostatic potential in that middle, with spin–orbit coupling in the valence edge. It and the interface energy are means of the cell's two interfaces. The interface energy is against the bulk semiconductor and the strained contact, whose strain energy is the learned potential's, at the chemical potentials given, which are in the middle of any range that is left free, and against the pure element for any added atoms. That with no reservoir has each cell at the potentials that favour it least, of those that the two crystals allow with the difference between the two mixed elements held as given. A relaxation has settled once its forces are under 0.12 eV/Å and the next step promises under 0.03 eV, or once they are under 0.35 eV/Å and two steps have gained under 0.03 eV.", "check_against_measurements": {"summary": "The calculated electron barriers were compared with 84 published values, for cleanly laid metals and a few silicides on 16 semiconductors, and their difference between two semiconductors under one contact was 0.42 eV off (root mean square), or 0.38 eV without two partly finished cases. Diamond, SiC, GaN and ZnO were then set aside, as their barriers had been 0.6 to 1.2 eV off in separate checks of changing the contact, and on the other eleven it was 0.30 eV off, against 0.58 eV for predicting none, with barriers that were 0.16 eV too low on average, and nearly 0.4 eV on ZnS, ZnTe and CdTe. The difference between two contacts on one III–V crystal was worse than predicting none, and so was that between two nitrides or other such compounds on Si or Ge. On Ge, counting a later comparison, six of the seven contacts that were calculated under 0.35 eV measure 0.49 to 0.60. The ordered alloys, InAs, GaSb, AlSb, AlP, BP, BAs, BeTe, CdSe, the polar faces of CdS, compound contacts on any of these but Si and Ge, hole barriers, interface energies and the effect of changing the face are unchecked.", "properties": {"electron barrier": {"bar": "missed, with an error in a change of 0.42 eV, against a bar of 0.40 and 1.50 for predicting no change, once two partly finished cases are counted", "least_change_taken_as_resolved": "0.45 eV"}}, "failed": {"a barrier's change between two contacts on one III–V crystal": "an error in a change of 0.22 eV, against a bar of 0.40 and 0.17 for predicting no change", "a barrier's change between two nitrides or other such compounds on Si or Ge": "an error in a change of 0.36 eV, against a bar of 0.40 and 0.26 for predicting no change"}}, "known_limit": "Where our DFT code holds a lanthanide's 4f shell in the core, it uses pslibrary's PAW files with an added f projector. That projector was set by agreement with VASP, so a repeat in VASP isn't wholly independent.", "notes": ["the 4f electrons of Gd are held in the core, as for a trivalent atom", "every interface is clean and at 0 K; the search lets the outer 3 to 4 Å of each crystal mix, which for a reactive metal can take up most or all of the contact, as that may be only 11 Å thick", "the search is short and can miss the lowest arrangement, and the barriers have no image lowering or band bending", "the k-mesh is shifted to leave out the zone's centre, so states at a band's very edge aren't sampled; a negative barrier means that the Fermi level lies in the band, and its size is rough", "VASP supplied the band edges' small steps from the k-mesh to the true extrema, and the spin–orbit shift", "the learned potential was given Y in place of Gd", "the two mixed elements' chemical potentials differ as the energies of formation of InP and GaP do, or as nearly as the contact allows", "InGaP₂ is an ordered crystal, which stands for the alloy with equal parts"], "caution": "Some of these results are doubtful; see the notes after them.", "electron_barrier_eV": 0.68, "hole_barrier_eV": 1.05, "hse06_band_gap_eV": 1.73, "interface_energy_J_per_m2": -0.33, "interface_energy_with_no_reservoir_J_per_m2": 0.43, "values_are": "means over the cells", "cells_without_a_result": 0, "barrier_standard_error_eV": 0.37, "barrier_standard_error_is": "from these cells' scatter", "chemical_potentials_against_the_elements_eV": {"In": -0.35, "Ga": -0.64, "P": -0.35, "Gd": -0.98, "Si": -0.59}, "cells": [{"contact_face": "(11-20)", "contact_strains_percent": [3.5, -4.3], "area_angstrom2": 96.1, "formula": "Ga24Gd30In24P54Si38", "electron_barrier_eV": 0.6, "hole_barrier_eV": 1.14, "interface_energy_J_per_m2": -0.46, "rough_electron_barriers_at_the_semiconductors_upper_and_lower_faces_from_the_field_in_its_middle_eV": [-0.13, 1.32], "k_mesh": [4, 2, 1], "largest_force_eV_per_angstrom": 0.089, "relaxation_settled": true, "thickest_mixed_layer_angstrom": 0.0, "contact_atoms": 68, "contact_atoms_over_3.6_angstrom_from_the_semiconductors": 45, "structure_from_the_learned_potential": {"lattice_angstrom": [[0.0, 8.004, 0.0], [-12.006, 0.0, 0.0], [3.997, -1.998, 39.338]], "species": ["Si", "Si", "Si", "Si", "Si", "Si", "Si", "Si", "Si", "Gd", "Gd", "Gd", "Gd", "Gd", "Gd", "P", "P", "P", "P", "P", "P", "In", "In", "In", "In", "In", "In", "P", "P", "P", "P", "P", "P", "Ga", "Ga", "Ga", "Ga", "Ga", "Ga", "P", "P", "P", "P", "P", "P", "In", "In", "In", "In", "In", "In", "P", "P", "P", "P", "P", "P", "Ga", "Ga", "Ga", "Ga", "Ga", "Ga", "P", "P", "P", "P", "P", "P", "In", "In", "In", "In", "In", "In", "P", "P", "P", "P", "P", "P", "Ga", "Ga", "Ga", "Ga", "Ga", "Ga", "P", "P", "P", "P", "P", "P", "In", "In", "In", "In", "In", "In", "P", "P", "P", "P", "P", "P", "Ga", "Ga", "Ga", "Ga", "Ga", "Ga", "P", "P", "P", "P", "P", "P", "Gd", "Gd", "Gd", "Gd", "Gd", "Gd", "Si", "Si", "Si", "Si", "Si", "Si", "Si", "Si", "Si", "Gd", "Gd", "Gd", "Gd", "Gd", "Gd", "Si", "Si", "Si", "Si", "Si", "Si", "Si", "Si", "Si", "Si", "Gd", "Gd", "Gd", "Gd", "Gd", "Gd", "Si", "Si", "Si", "Si", "Si", "Si", "Si", "Si", "Si", "Si", "Gd", "Gd", "Gd", "Gd", "Gd", "Gd"], "cartesian_positions_angstrom": [[-12.002, 5.983, -15.812], [-7.951, 1.981, -15.383], [-11.951, 1.983, -15.444], [-7.925, 5.979, -15.395], [-4.226, 5.978, -15.314], [-4.24, 1.981, -15.307], [-2.001, 5.99, -14.469], [-2.023, 1.985, -14.421], [-10.05, 5.979, -14.306], [-0.04, 7.971, -13.23], [-0.081, 4.001, -13.216], [-7.775, 7.966, -13.177], [-7.803, 4.004, -13.142], [-3.948, -0.028, -13.06], [-3.929, 3.985, -13.026], [-5.923, 2.008, -12.434], [-5.921, 5.964, -12.401], [-1.882, 6.025, -12.209], [-1.92, 1.914, -12.169], [-9.924, 0.072, -11.467], [-9.979, 3.926, -11.45], [-9.974, 6.006, -9.996], [-6.02, 1.447, -9.915], [-6.022, 6.571, -9.894], [-9.976, 1.995, -9.851], [-2.023, 2.613, -9.632], [-2.021, 5.426, -9.636], [-8.003, 6.015, -8.375], [-11.944, 6.017, -8.35], [-4.079, 1.992, -8.331], [-4.076, 6.029, -8.329], [-7.958, 1.999, -8.335], [-11.981, 1.995, -8.301], [-8.018, 8.001, -7.032], [-7.975, 4.016, -7.069], [-3.986, 8.012, -7.008], [-4.068, 4.009, -7.018], [-0.007, -0.007, -7.022], [-11.952, 4.016, -7.004], [-10.008, 8.003, -5.71], [-9.965, 4.003, -5.71], [-6.006, 8.001, -5.71], [-6.024, 4.005, -5.695], [-1.995, 8.001, -5.706], [-2.003, 4.004, -5.738], [-10.005, 6.003, -4.164], [-10.005, 2.001, -4.164], [-6.003, 6.003, -4.164], [-6.003, 2.001, -4.164], [-2.001, 6.003, -4.164], [-2.001, 2.001, -4.164], [-8.004, 6.003, -2.616], [-8.004, 2.001, -2.616], [-4.002, 6.003, -2.616], [-4.002, 2.001, -2.616], [0.0, 6.003, -2.616], [-12.006, 2.001, -2.616], [-8.004, 8.004, -1.308], [-8.004, 4.002, -1.308], [-4.002, 8.004, -1.308], [-4.002, 4.002, -1.308], [0.0, 0.0, -1.308], [-12.006, 4.002, -1.308], [-10.005, 8.004, 0.0], [-10.005, 4.002, 0.0], [-6.003, 8.004, 0.0], [-6.003, 4.002, 0.0], [-2.001, 8.004, 0.0], [-2.001, 4.002, 0.0], [-10.005, 6.003, 1.549], [-10.005, 2.001, 1.549], [-6.003, 6.003, 1.549], [-6.003, 2.001, 1.549], [-2.001, 6.003, 1.549], [-2.001, 2.001, 1.549], [-8.004, 6.003, 3.098], [-8.004, 2.001, 3.098], [-4.002, 6.003, 3.098], [-4.002, 2.001, 3.098], [0.0, 6.003, 3.098], [-12.006, 2.001, 3.098], [-8.004, 8.004, 4.406], [-8.004, 4.002, 4.406], [-4.002, 8.004, 4.406], [-4.002, 4.002, 4.406], [0.0, 0.0, 4.406], [-12.006, 4.002, 4.406], [-10.006, 7.999, 5.729], [-10.003, 3.996, 5.736], [-6.002, 7.998, 5.747], [-6.002, 3.996, 5.719], [-1.999, 7.998, 5.728], [-2.002, 3.996, 5.736], [-1.998, 1.99, 7.25], [-10.016, 6.004, 7.251], [-6.004, 2.015, 7.25], [-6.004, 5.979, 7.25], [-10.016, 1.991, 7.252], [-1.997, 6.004, 7.249], [-0.006, 2.007, 8.838], [-0.005, 5.97, 8.838], [-8.008, 5.982, 8.83], [-4.003, 1.987, 8.834], [-8.006, 1.994, 8.83], [-4.002, 5.987, 8.834], [-0.001, 7.991, 10.065], [-7.858, 7.991, 10.084], [-8.19, 3.988, 10.102], [-3.81, 3.988, 10.092], [-4.149, 7.989, 10.098], [-0.006, 3.989, 10.16], [-9.998, 7.995, 11.49], [-2.014, 7.997, 11.494], [-6.01, 3.992, 11.48], [-10.025, 3.988, 11.691], [-1.988, 3.988, 11.692], [-6.006, 7.99, 11.694], [-8.029, 5.998, 12.661], [-8.028, 1.975, 12.662], [-4.012, 1.995, 12.676], [-4.01, 5.977, 12.678], [-0.005, 1.994, 12.763], [-0.004, 5.976, 12.766], [-1.999, 7.983, 13.844], [-10.048, 7.985, 13.859], [-6.053, 3.986, 13.796], [-7.768, 7.988, 14.747], [-8.254, 3.986, 14.732], [-4.257, 7.988, 14.76], [-3.906, 3.984, 14.802], [0.003, 3.984, 14.864], [-0.037, 7.986, 15.236], [-2.037, 2.023, 15.976], [-2.037, 5.943, 15.976], [-10.032, 2.021, 16.012], [-10.033, 5.948, 16.014], [-6.002, 2.023, 16.021], [-6.004, 5.946, 16.02], [-7.998, 3.984, 17.096], [-8.082, 7.985, 17.099], [-0.162, 3.984, 17.205], [-1.69, 7.986, 18.061], [-3.879, 3.982, 17.202], [-3.929, 7.984, 17.109], [-5.983, 3.984, 18.328], [-5.993, 7.986, 18.253], [-10.044, 3.985, 18.294], [-10.259, 7.989, 18.145], [-8.037, 1.961, 19.328], [-8.037, 6.008, 19.33], [-4.027, 1.964, 19.372], [-4.028, 6.004, 19.373], [-11.988, 1.998, 19.413], [-11.987, 5.971, 19.414], [-2.029, 3.983, 20.328], [-2.018, 7.986, 20.432], [-6.347, 3.983, 20.709], [-6.219, 7.987, 20.595], [-9.747, 3.981, 20.656], [-9.869, 7.986, 20.527], [0.012, 3.984, 21.645], [0.024, 7.989, 21.648], [-4.072, 3.984, 21.588], [-4.053, 7.988, 21.635], [-2.03, 1.983, 22.693], [-2.029, 5.986, 22.686], [-10.043, 1.947, 22.763], [-10.044, 6.025, 22.756], [-5.971, 1.945, 22.819], [-5.968, 6.023, 22.818]]}, "structure_relaxed_in_r2scan": {"lattice_angstrom": [[0.0, 8.004, 0.0], [-12.006, 0.0, 0.0], [4.008, -1.993, 39.435]], "species": ["Si", "Si", "Si", "Si", "Si", "Si", "Si", "Si", "Si", "Gd", "Gd", "Gd", "Gd", "Gd", "Gd", "P", "P", "P", "P", "P", "P", "In", "In", "In", "In", "In", "In", "P", "P", "P", "P", "P", "P", "Ga", "Ga", "Ga", "Ga", "Ga", "Ga", "P", "P", "P", "P", "P", "P", "In", "In", "In", "In", "In", "In", "P", "P", "P", "P", "P", "P", "Ga", "Ga", "Ga", "Ga", "Ga", "Ga", "P", "P", "P", "P", "P", "P", "In", "In", "In", "In", "In", "In", "P", "P", "P", "P", "P", "P", "Ga", "Ga", "Ga", "Ga", "Ga", "Ga", "P", "P", "P", "P", "P", "P", "In", "In", "In", "In", "In", "In", "P", "P", "P", "P", "P", "P", "Ga", "Ga", "Ga", "Ga", "Ga", "Ga", "P", "P", "P", "P", "P", "P", "Gd", "Gd", "Gd", "Gd", "Gd", "Gd", "Si", "Si", "Si", "Si", "Si", "Si", "Si", "Si", "Si", "Gd", "Gd", "Gd", "Gd", "Gd", "Gd", "Si", "Si", "Si", "Si", "Si", "Si", "Si", "Si", "Si", "Si", "Gd", "Gd", "Gd", "Gd", "Gd", "Gd", "Si", "Si", "Si", "Si", "Si", "Si", "Si", "Si", "Si", "Si", "Gd", "Gd", "Gd", "Gd", "Gd", "Gd"], "cartesian_positions_angstrom": [[-11.998, 5.985, -15.796], [-8.006, 1.98, -15.409], [-11.91, 1.984, -15.44], [-7.94, 5.979, -15.435], [-4.161, 5.98, -15.395], [-4.177, 1.98, -15.402], [-1.977, 5.978, -14.499], [-1.99, 1.986, -14.461], [-10.034, 5.977, -14.324], [-0.049, 7.965, -13.208], [-0.075, 4.004, -13.206], [-7.831, 7.951, -13.147], [-7.871, 4.008, -13.126], [-3.969, -0.019, -13.114], [-3.952, 3.974, -13.093], [-5.967, 2.015, -12.46], [-5.959, 5.942, -12.421], [-1.957, 6.031, -12.25], [-1.984, 1.918, -12.217], [-9.956, 0.071, -11.396], [-10.008, 3.931, -11.379], [-9.976, 6.006, -9.952], [-6.032, 1.414, -9.939], [-6.03, 6.579, -9.92], [-9.969, 1.998, -9.801], [-2.007, 2.617, -9.647], [-2.001, 5.395, -9.64], [-7.984, 6.004, -8.361], [-11.952, 6.021, -8.317], [-4.078, 1.989, -8.357], [-4.071, 6.023, -8.351], [-7.937, 2.0, -8.318], [-11.99, 1.985, -8.276], [-8.009, 7.996, -7.032], [-7.965, 4.012, -7.064], [-3.986, 8.009, -7.034], [-4.066, 4.004, -7.043], [-0.016, -0.008, -7.003], [-11.965, 4.011, -6.99], [-10.007, 8.003, -5.7], [-9.963, 4.003, -5.702], [-5.998, 8.001, -5.706], [-6.013, 4.005, -5.686], [-2.008, 8.002, -5.694], [-2.017, 4.005, -5.724], [-10.005, 6.003, -4.164], [-10.005, 2.001, -4.164], [-6.003, 6.003, -4.164], [-6.003, 2.001, -4.164], [-2.001, 6.003, -4.164], [-2.001, 2.001, -4.164], [-8.004, 6.003, -2.616], [-8.004, 2.001, -2.616], [-4.002, 6.003, -2.616], [-4.002, 2.001, -2.616], [0.0, 6.003, -2.616], [-12.006, 2.001, -2.616], [-8.004, 8.004, -1.308], [-8.004, 4.002, -1.308], [-4.002, 8.004, -1.308], [-4.002, 4.002, -1.308], [0.0, 0.0, -1.308], [-12.006, 4.002, -1.308], [-10.005, 8.004, 0.0], [-10.005, 4.002, 0.0], [-6.003, 8.004, 0.0], [-6.003, 4.002, 0.0], [-2.001, 8.004, 0.0], [-2.001, 4.002, 0.0], [-10.005, 6.003, 1.549], [-10.005, 2.001, 1.549], [-6.003, 6.003, 1.549], [-6.003, 2.001, 1.549], [-2.001, 6.003, 1.549], [-2.001, 2.001, 1.549], [-8.004, 6.003, 3.098], [-8.004, 2.001, 3.098], [-4.002, 6.003, 3.098], [-4.002, 2.001, 3.098], [0.0, 6.003, 3.098], [-12.006, 2.001, 3.098], [-8.004, 8.004, 4.406], [-8.004, 4.002, 4.406], [-4.002, 8.004, 4.406], [-4.002, 4.002, 4.406], [0.0, 0.0, 4.406], [-12.006, 4.002, 4.406], [-10.009, 8.001, 5.725], [-10.006, 3.999, 5.738], [-6.004, 8.001, 5.738], [-6.005, 3.999, 5.71], [-2.0, 8.001, 5.724], [-2.004, 3.999, 5.738], [-2.002, 1.988, 7.27], [-10.019, 6.009, 7.271], [-6.01, 2.017, 7.259], [-6.01, 5.98, 7.258], [-10.018, 1.988, 7.271], [-2.001, 6.009, 7.27], [-0.009, 1.997, 8.85], [-0.009, 5.993, 8.85], [-8.008, 5.992, 8.83], [-4.014, 1.997, 8.83], [-8.008, 1.998, 8.83], [-4.013, 5.993, 8.83], [0.001, 7.996, 10.13], [-7.869, 7.996, 10.104], [-8.19, 3.994, 10.118], [-3.826, 3.994, 10.11], [-4.166, 7.996, 10.108], [-0.001, 3.994, 10.167], [-9.978, 7.994, 11.499], [-2.058, 7.994, 11.512], [-6.014, 3.992, 11.486], [-10.035, 3.992, 11.652], [-1.981, 3.992, 11.646], [-6.016, 7.995, 11.653], [-8.025, 5.997, 12.66], [-8.025, 1.985, 12.661], [-4.005, 2.0, 12.649], [-4.004, 5.981, 12.649], [-0.008, 1.97, 12.728], [-0.008, 6.01, 12.728], [-1.986, 7.992, 13.854], [-10.06, 7.992, 13.85], [-6.026, 3.99, 13.8], [-7.817, 7.992, 14.773], [-8.233, 3.99, 14.765], [-4.262, 7.992, 14.75], [-3.87, 3.99, 14.789], [0.005, 3.99, 14.828], [-0.016, 7.992, 15.223], [-2.025, 2.013, 15.972], [-2.025, 5.965, 15.972], [-10.019, 2.013, 16.009], [-10.02, 5.966, 16.009], [-6.008, 2.036, 16.016], [-6.008, 5.943, 16.016], [-8.018, 3.99, 17.125], [-8.065, 7.99, 17.129], [-0.156, 3.989, 17.172], [-1.775, 7.991, 18.121], [-3.871, 3.989, 17.193], [-3.953, 7.991, 17.09], [-5.957, 3.988, 18.297], [-5.982, 7.991, 18.254], [-10.057, 3.989, 18.294], [-10.211, 7.991, 18.188], [-8.014, 1.976, 19.332], [-8.014, 6.002, 19.334], [-4.015, 1.959, 19.387], [-4.014, 6.018, 19.387], [-11.986, 1.998, 19.419], [-11.987, 5.98, 19.42], [-2.014, 3.987, 20.388], [-2.011, 7.992, 20.488], [-6.234, 3.988, 20.678], [-6.118, 7.991, 20.591], [-9.799, 3.988, 20.638], [-9.862, 7.99, 20.564], [0.016, 3.988, 21.67], [0.03, 7.992, 21.663], [-4.033, 3.986, 21.649], [-4.035, 7.99, 21.72], [-2.031, 1.988, 22.755], [-2.03, 5.987, 22.75], [-10.039, 1.955, 22.805], [-10.038, 6.026, 22.805], [-5.964, 1.961, 22.852], [-5.961, 6.015, 22.852]]}}, {"contact_face": "(11-20)", "contact_strains_percent": [3.5, -4.3], "area_angstrom2": 96.1, "formula": "Ga25Gd30In24P54Si38", "electron_barrier_eV": 0.08, "hole_barrier_eV": 1.65, "interface_energy_J_per_m2": -0.36, "k_mesh": [4, 2, 1], "largest_force_eV_per_angstrom": 0.057, "relaxation_settled": true, "thickest_mixed_layer_angstrom": 1.2, "contact_atoms": 68, "contact_atoms_over_3.6_angstrom_from_the_semiconductors": 46, "structure_from_the_learned_potential": {"lattice_angstrom": [[8.004, 0.0, 0.0], [0.0, 12.006, 0.0], [-0.002, -4.012, 38.891]], "species": ["Si", "Si", "Si", "Si", "Si", "Si", "Si", "Si", "Si", "Ga", "Gd", "Gd", "Gd", "Gd", "Gd", "Gd", "P", "P", "P", "P", "P", "P", "In", "In", "In", "In", "In", "In", "P", "P", "P", "P", "P", "P", "Ga", "Ga", "Ga", "Ga", "Ga", "Ga", "P", "P", "P", "P", "P", "P", "In", "In", "In", "In", "In", "In", "P", "P", "P", "P", "P", "P", "Ga", "Ga", "Ga", "Ga", "Ga", "Ga", "P", "P", "P", "P", "P", "P", "In", "In", "In", "In", "In", "In", "P", "P", "P", "P", "P", "P", "Ga", "Ga", "Ga", "Ga", "Ga", "Ga", "P", "P", "P", "P", "P", "P", "In", "In", "In", "In", "In", "In", "P", "P", "P", "P", "P", "P", "Ga", "Ga", "Ga", "Ga", "Ga", "Ga", "P", "P", "P", "P", "P", "P", "Gd", "Gd", "Gd", "Gd", "Gd", "Gd", "Si", "Si", "Si", "Si", "Si", "Si", "Si", "Si", "Si", "Gd", "Gd", "Gd", "Gd", "Gd", "Gd", "Si", "Si", "Si", "Si", "Si", "Si", "Si", "Si", "Si", "Si", "Gd", "Gd", "Gd", "Gd", "Gd", "Gd", "Si", "Si", "Si", "Si", "Si", "Si", "Si", "Si", "Si", "Si", "Gd", "Gd", "Gd", "Gd", "Gd", "Gd"], "cartesian_positions_angstrom": [[6.002, 1.965, -17.159], [1.999, 1.998, -15.31], [6.002, 6.054, -14.871], [2.001, 9.806, -14.832], [2.0, 6.238, -14.834], [6.004, 9.736, -14.791], [6.001, 2.261, -14.8], [1.998, 3.994, -13.929], [1.996, 0.028, -13.936], [5.993, 0.004, -13.871], [4.016, 5.976, -12.743], [7.986, 5.978, -12.741], [3.969, 10.025, -12.703], [0.031, 10.026, -12.702], [3.932, 2.027, -12.792], [0.065, 2.025, -12.793], [2.001, 7.984, -11.782], [6.003, 8.013, -11.796], [6.004, 3.993, -11.793], [2.004, 4.036, -11.507], [2.01, 12.011, -11.538], [6.017, 12.007, -11.48], [6.004, 6.011, -9.947], [6.005, 2.178, -9.905], [2.003, 9.854, -9.868], [2.002, 6.147, -9.852], [6.006, 9.821, -9.877], [2.002, 2.022, -9.787], [7.981, 6.017, -8.36], [4.028, 6.018, -8.359], [4.011, 9.991, -8.35], [-0.003, 9.99, -8.349], [4.039, 2.015, -8.337], [7.971, 2.015, -8.336], [-0.008, 0.0, -7.027], [0.002, 4.024, -7.015], [-0.003, 7.998, -7.006], [4.017, 12.007, -7.028], [4.007, 4.024, -7.016], [4.012, 8.0, -7.006], [6.007, -0.004, -5.734], [6.007, 4.006, -5.734], [6.006, 8.004, -5.726], [2.005, 12.005, -5.753], [2.005, 4.005, -5.738], [2.005, 8.001, -5.736], [6.003, 10.005, -4.164], [6.003, 2.001, -4.164], [6.003, 6.003, -4.164], [2.001, 10.005, -4.164], [2.001, 2.001, -4.164], [2.001, 6.003, -4.164], [8.004, 10.005, -2.616], [0.0, 2.001, -2.616], [0.0, 6.003, -2.616], [4.002, 10.005, -2.616], [4.002, 2.001, -2.616], [4.002, 6.003, -2.616], [0.0, 0.0, -1.308], [0.0, 4.002, -1.308], [0.0, 8.004, -1.308], [4.002, 12.006, -1.308], [4.002, 4.002, -1.308], [4.002, 8.004, -1.308], [6.003, 0.0, 0.0], [6.003, 4.002, 0.0], [6.003, 8.004, 0.0], [2.001, 12.006, 0.0], [2.001, 4.002, 0.0], [2.001, 8.004, 0.0], [6.003, 10.005, 1.549], [6.003, 2.001, 1.549], [6.003, 6.003, 1.549], [2.001, 10.005, 1.549], [2.001, 2.001, 1.549], [2.001, 6.003, 1.549], [8.004, 10.005, 3.098], [0.0, 2.001, 3.098], [0.0, 6.003, 3.098], [4.002, 10.005, 3.098], [4.002, 2.001, 3.098], [4.002, 6.003, 3.098], [0.0, 0.0, 4.406], [0.0, 4.002, 4.406], [0.0, 8.004, 4.406], [4.002, 12.006, 4.406], [4.002, 4.002, 4.406], [4.002, 8.004, 4.406], [6.003, 0.007, 5.737], [6.004, 3.986, 5.726], [6.003, 7.995, 5.736], [2.002, 12.001, 5.728], [2.002, 3.987, 5.727], [2.002, 8.009, 5.73], [1.998, 5.999, 7.226], [6.0, 5.982, 7.243], [1.997, 1.988, 7.256], [5.998, 2.006, 7.275], [5.999, 10.007, 7.247], [1.996, 10.009, 7.259], [8.007, 1.987, 8.845], [3.99, 1.988, 8.846], [8.006, 5.967, 8.817], [3.993, 5.965, 8.819], [4.003, 10.013, 8.835], [7.994, 10.013, 8.835], [4.002, 7.981, 10.045], [-0.005, 7.981, 10.045], [4.009, -0.001, 10.146], [0.142, 3.988, 10.117], [7.991, -0.001, 10.147], [3.855, 3.986, 10.121], [6.002, 3.992, 11.501], [5.998, 7.97, 11.516], [1.997, 7.977, 11.5], [1.998, 11.973, 11.654], [6.0, 0.007, 11.685], [1.995, 4.007, 11.704], [7.983, 9.99, 12.647], [4.011, 9.99, 12.646], [4.016, 5.99, 12.758], [-0.028, 5.992, 12.762], [3.932, 1.975, 12.706], [0.056, 1.975, 12.707], [5.996, 3.958, 13.813], [5.999, 8.006, 13.864], [1.997, 8.034, 13.818], [1.996, 10.234, 14.758], [5.997, 10.27, 14.777], [1.996, 5.9, 14.859], [6.0, 1.702, 14.775], [1.997, 1.959, 14.897], [5.999, 5.987, 15.145], [3.963, 3.96, 15.982], [8.031, 3.961, 15.983], [3.948, 7.998, 16.018], [8.049, 8.0, 16.017], [3.96, 0.022, 16.072], [8.038, 0.021, 16.072], [5.997, 9.887, 17.127], [1.997, 9.986, 17.124], [5.996, 2.09, 17.13], [1.996, 2.147, 17.237], [5.998, 4.324, 18.085], [1.997, 5.817, 17.234], [6.001, 11.993, 18.229], [1.998, 12.024, 18.34], [6.0, 7.64, 18.076], [1.997, 7.954, 18.311], [4.019, 9.978, 19.397], [7.976, 9.976, 19.395], [4.009, 1.982, 19.41], [7.987, 1.983, 19.409], [3.973, 6.02, 19.444], [8.024, 6.018, 19.443], [5.998, 4.003, 20.452], [1.997, 3.99, 20.32], [5.997, 7.975, 20.46], [1.994, 8.203, 20.685], [5.999, 11.996, 20.555], [1.997, 11.769, 20.7], [6.0, 5.99, 21.724], [1.996, 5.979, 21.679], [5.999, 2.024, 21.708], [1.997, 1.996, 21.667], [4.0, 3.986, 22.743], [7.998, 3.984, 22.743], [4.012, 7.96, 22.796], [7.982, 7.96, 22.798], [4.021, 0.048, 22.815], [7.976, 0.048, 22.814]]}, "structure_relaxed_in_r2scan": {"lattice_angstrom": [[8.004, 0.0, 0.0], [0.0, 12.006, 0.0], [-0.003, -4.042, 38.975]], "species": ["Si", "Si", "Si", "Si", "Si", "Si", "Si", "Si", "Si", "Ga", "Gd", "Gd", "Gd", "Gd", "Gd", "Gd", "P", "P", "P", "P", "P", "P", "In", "In", "In", "In", "In", "In", "P", "P", "P", "P", "P", "P", "Ga", "Ga", "Ga", "Ga", "Ga", "Ga", "P", "P", "P", "P", "P", "P", "In", "In", "In", "In", "In", "In", "P", "P", "P", "P", "P", "P", "Ga", "Ga", "Ga", "Ga", "Ga", "Ga", "P", "P", "P", "P", "P", "P", "In", "In", "In", "In", "In", "In", "P", "P", "P", "P", "P", "P", "Ga", "Ga", "Ga", "Ga", "Ga", "Ga", "P", "P", "P", "P", "P", "P", "In", "In", "In", "In", "In", "In", "P", "P", "P", "P", "P", "P", "Ga", "Ga", "Ga", "Ga", "Ga", "Ga", "P", "P", "P", "P", "P", "P", "Gd", "Gd", "Gd", "Gd", "Gd", "Gd", "Si", "Si", "Si", "Si", "Si", "Si", "Si", "Si", "Si", "Gd", "Gd", "Gd", "Gd", "Gd", "Gd", "Si", "Si", "Si", "Si", "Si", "Si", "Si", "Si", "Si", "Si", "Gd", "Gd", "Gd", "Gd", "Gd", "Gd", "Si", "Si", "Si", "Si", "Si", "Si", "Si", "Si", "Si", "Si", "Gd", "Gd", "Gd", "Gd", "Gd", "Gd"], "cartesian_positions_angstrom": [[6.003, 2.013, -17.183], [2.001, 2.016, -15.219], [6.003, 5.999, -14.904], [2.001, 9.856, -14.872], [2.001, 6.248, -14.878], [6.003, 9.867, -14.867], [6.003, 2.257, -14.792], [2.001, 4.044, -13.939], [2.0, 0.037, -13.937], [6.003, 0.039, -13.879], [4.003, 5.97, -12.739], [8.004, 5.97, -12.738], [3.965, 10.015, -12.708], [0.038, 10.016, -12.708], [3.906, 2.068, -12.77], [0.096, 2.068, -12.77], [2.002, 7.987, -11.787], [6.004, 8.001, -11.729], [6.004, 4.014, -11.697], [2.002, 4.036, -11.57], [2.003, 12.009, -11.602], [6.006, 11.993, -11.511], [6.004, 6.004, -9.952], [6.004, 2.126, -9.934], [2.001, 9.864, -9.905], [2.002, 6.134, -9.907], [6.004, 9.847, -9.905], [2.001, 2.021, -9.84], [7.994, 6.01, -8.357], [4.013, 6.01, -8.357], [4.005, 9.989, -8.344], [-0.001, 9.989, -8.343], [4.032, 1.998, -8.329], [7.975, 1.998, -8.329], [-0.011, -0.008, -7.029], [0.001, 4.009, -7.031], [-0.005, 7.994, -7.022], [4.013, 11.998, -7.029], [4.002, 4.009, -7.031], [4.008, 7.994, -7.022], [6.003, -0.007, -5.712], [6.003, 4.007, -5.719], [6.003, 8.003, -5.711], [2.001, 12.006, -5.73], [2.001, 4.004, -5.722], [2.001, 8.002, -5.718], [6.003, 10.005, -4.164], [6.003, 2.001, -4.164], [6.003, 6.003, -4.164], [2.001, 10.005, -4.164], [2.001, 2.001, -4.164], [2.001, 6.003, -4.164], [8.004, 10.005, -2.616], [0.0, 2.001, -2.616], [0.0, 6.003, -2.616], [4.002, 10.005, -2.616], [4.002, 2.001, -2.616], [4.002, 6.003, -2.616], [0.0, 0.0, -1.308], [0.0, 4.002, -1.308], [0.0, 8.004, -1.308], [4.002, 12.006, -1.308], [4.002, 4.002, -1.308], [4.002, 8.004, -1.308], [6.003, 0.0, 0.0], [6.003, 4.002, 0.0], [6.003, 8.004, 0.0], [2.001, 12.006, 0.0], [2.001, 4.002, 0.0], [2.001, 8.004, 0.0], [6.003, 10.005, 1.549], [6.003, 2.001, 1.549], [6.003, 6.003, 1.549], [2.001, 10.005, 1.549], [2.001, 2.001, 1.549], [2.001, 6.003, 1.549], [8.004, 10.005, 3.098], [0.0, 2.001, 3.098], [0.0, 6.003, 3.098], [4.002, 10.005, 3.098], [4.002, 2.001, 3.098], [4.002, 6.003, 3.098], [0.0, 0.0, 4.406], [0.0, 4.002, 4.406], [0.0, 8.004, 4.406], [4.002, 12.006, 4.406], [4.002, 4.002, 4.406], [4.002, 8.004, 4.406], [6.003, -0.001, 5.722], [6.003, 3.999, 5.712], [6.003, 7.996, 5.723], [2.001, 11.997, 5.708], [2.001, 3.997, 5.711], [2.001, 8.006, 5.715], [2.0, 6.002, 7.256], [6.002, 5.988, 7.274], [2.0, 1.989, 7.256], [6.002, 2.007, 7.272], [6.002, 9.999, 7.273], [2.0, 10.003, 7.274], [8.01, 1.995, 8.816], [3.994, 1.995, 8.816], [8.01, 5.992, 8.829], [3.994, 5.991, 8.829], [4.0, 10.0, 8.832], [8.004, 10.0, 8.832], [4.005, 7.998, 10.128], [-0.006, 7.998, 10.128], [4.005, 0.003, 10.138], [0.135, 3.985, 10.123], [7.998, 0.003, 10.138], [3.864, 3.985, 10.123], [6.001, 4.004, 11.521], [6.001, 7.996, 11.589], [1.999, 8.002, 11.572], [1.999, 11.989, 11.593], [6.001, 0.006, 11.622], [1.999, 4.026, 11.64], [7.993, 9.968, 12.662], [4.008, 9.968, 12.662], [4.031, 6.043, 12.715], [-0.034, 6.043, 12.715], [3.951, 2.003, 12.69], [0.046, 2.003, 12.69], [6.0, 4.001, 13.802], [6.0, 7.995, 13.873], [1.999, 8.009, 13.83], [1.998, 10.172, 14.809], [6.0, 10.176, 14.817], [1.998, 5.866, 14.82], [6.0, 1.765, 14.782], [1.998, 1.949, 14.87], [6.0, 6.025, 15.15], [3.982, 3.997, 15.994], [8.018, 3.998, 15.994], [3.951, 8.007, 16.044], [8.05, 8.007, 16.043], [3.978, 0.005, 16.078], [8.022, 0.004, 16.077], [6.0, 9.912, 17.183], [1.998, 9.996, 17.174], [6.0, 2.068, 17.112], [1.998, 2.164, 17.197], [6.0, 4.223, 18.158], [1.998, 5.859, 17.216], [6.0, 12.016, 18.239], [1.998, 12.051, 18.315], [6.0, 7.712, 18.142], [1.998, 7.958, 18.337], [4.027, 9.991, 19.44], [7.973, 9.991, 19.44], [4.024, 1.995, 19.417], [7.976, 1.995, 19.417], [3.982, 6.016, 19.46], [8.018, 6.016, 19.46], [6.0, 3.991, 20.528], [1.998, 3.993, 20.402], [6.0, 7.973, 20.516], [1.998, 8.165, 20.7], [6.0, 12.018, 20.572], [1.998, 11.866, 20.67], [6.0, 5.99, 21.75], [1.998, 5.985, 21.712], [6.0, 2.002, 21.774], [1.998, 2.014, 21.717], [4.008, 3.98, 22.794], [7.993, 3.98, 22.793], [4.021, 7.97, 22.852], [7.978, 7.971, 22.852], [4.009, 0.002, 22.852], [7.991, 0.002, 22.852]]}}, {"contact_face": "(11-21)", "contact_strains_percent": [5.6, -2.4], "area_angstrom2": 64.1, "formula": "Ga15Gd17In16P37Si21", "electron_barrier_eV": 1.37, "hole_barrier_eV": 0.37, "interface_energy_J_per_m2": -0.18, "rough_electron_barriers_at_the_semiconductors_upper_and_lower_faces_from_the_field_in_its_middle_eV": [1.27, 1.46], "k_mesh": [4, 4, 1], "largest_force_eV_per_angstrom": 0.106, "relaxation_settled": true, "thickest_mixed_layer_angstrom": 2.8, "contact_atoms": 38, "contact_atoms_over_3.6_angstrom_from_the_semiconductors": 21, "structure_from_the_learned_potential": {"lattice_angstrom": [[8.004, 0.0, 0.0], [0.0, 8.004, 0.0], [-2.181, 0.789, 37.263]], "species": ["Si", "Si", "Gd", "Gd", "Gd", "Si", "Si", "Si", "Gd", "P", "Gd", "Gd", "P", "P", "Si", "In", "P", "P", "Gd", "In", "In", "In", "P", "P", "P", "P", "Ga", "Ga", "Ga", "Ga", "P", "P", "P", "P", "In", "In", "In", "In", "P", "P", "P", "P", "Ga", "Ga", "Ga", "Ga", "P", "P", "P", "P", "In", "In", "In", "In", "P", "P", "P", "P", "Ga", "Ga", "Ga", "Ga", "P", "P", "P", "P", "In", "In", "In", "In", "P", "P", "P", "P", "Ga", "Ga", "Ga", "Gd", "P", "P", "P", "Si", "Si", "Gd", "P", "Gd", "Gd", "Si", "Si", "Si", "Si", "Gd", "Gd", "Gd", "Si", "Si", "Si", "Si", "Si", "Si", "Gd", "Gd", "Gd", "Si", "Si", "Si"], "cartesian_positions_angstrom": [[4.062, 2.801, -16.316], [6.72, 0.176, -16.318], [1.04, 2.404, -16.039], [6.374, 5.16, -15.935], [3.685, 7.806, -15.92], [3.384, 4.888, -15.413], [0.786, 7.435, -15.457], [6.169, 2.271, -15.356], [4.054, 2.888, -13.298], [0.991, 2.346, -13.309], [6.731, 0.157, -13.291], [1.322, 5.325, -13.285], [6.364, 5.235, -13.215], [3.88, 7.974, -13.086], [2.08, 0.807, -12.042], [7.099, 3.211, -11.749], [0.608, 7.286, -11.458], [3.192, 4.415, -11.214], [5.634, 5.959, -10.56], [2.323, 2.224, -9.856], [6.062, 1.19, -9.856], [1.866, 5.934, -9.609], [0.123, 1.967, -8.439], [7.666, 5.885, -8.42], [4.033, 6.166, -8.299], [4.201, 2.057, -8.226], [0.026, -0.069, -7.108], [-0.061, 3.949, -7.071], [4.011, 8.075, -6.93], [4.017, 4.11, -7.017], [6.059, 0.007, -5.703], [5.993, 4.001, -5.689], [1.981, 7.998, -5.704], [1.972, 4.001, -5.745], [6.003, 6.003, -4.164], [6.003, 2.001, -4.164], [2.001, 6.003, -4.164], [2.001, 2.001, -4.164], [8.004, 6.003, -2.616], [0.0, 2.001, -2.616], [4.002, 6.003, -2.616], [4.002, 2.001, -2.616], [0.0, 0.0, -1.308], [0.0, 4.002, -1.308], [4.002, 8.004, -1.308], [4.002, 4.002, -1.308], [6.003, 0.0, 0.0], [6.003, 4.002, 0.0], [2.001, 8.004, 0.0], [2.001, 4.002, 0.0], [6.003, 6.003, 1.549], [6.003, 2.001, 1.549], [2.001, 6.003, 1.549], [2.001, 2.001, 1.549], [8.004, 6.003, 3.098], [0.0, 2.001, 3.098], [4.002, 6.003, 3.098], [4.002, 2.001, 3.098], [0.0, 0.0, 4.406], [0.0, 4.002, 4.406], [4.002, 8.004, 4.406], [4.002, 4.002, 4.406], [5.997, 0.019, 5.704], [6.013, 3.987, 5.721], [2.004, 8.012, 5.715], [1.998, 3.97, 5.695], [1.98, 5.974, 7.217], [5.967, 6.02, 7.234], [1.992, 2.003, 7.302], [6.023, 1.991, 7.309], [7.984, 6.11, 8.746], [3.967, 5.928, 8.775], [4.01, 1.943, 8.854], [0.011, 1.957, 8.904], [7.943, 4.099, 9.966], [3.973, 3.949, 10.046], [0.5, 7.937, 10.28], [3.82, 7.887, 10.652], [1.916, 4.343, 11.295], [5.996, 3.984, 11.437], [6.522, 7.763, 11.754], [1.016, 2.961, 12.908], [6.306, 5.726, 12.906], [0.8, 7.829, 13.362], [3.693, 7.955, 13.41], [5.955, 2.028, 13.45], [3.349, 5.056, 13.553], [2.948, 2.017, 13.891], [0.412, 4.995, 14.208], [4.014, 3.089, 15.696], [6.823, 0.29, 15.607], [6.206, 5.36, 15.987], [3.714, 0.047, 16.166], [0.938, 2.752, 16.089], [0.791, 7.106, 16.294], [3.048, 5.116, 16.493], [6.01, 2.274, 16.588], [1.557, 0.604, 18.145], [4.581, 5.837, 18.361], [6.796, 3.757, 18.355], [3.878, 2.949, 18.702], [1.295, 5.629, 18.779], [6.609, 0.27, 18.69], [0.799, 2.61, 19.065], [3.555, 7.869, 19.104], [7.115, 6.135, 20.713]]}, "structure_relaxed_in_r2scan": {"lattice_angstrom": [[8.004, 0.0, 0.0], [0.0, 8.004, 0.0], [-2.172, 0.824, 37.367]], "species": ["Si", "Si", "Gd", "Gd", "Gd", "Si", "Si", "Si", "Gd", "P", "Gd", "Gd", "P", "P", "Si", "In", "P", "P", "Gd", "In", "In", "In", "P", "P", "P", "P", "Ga", "Ga", "Ga", "Ga", "P", "P", "P", "P", "In", "In", "In", "In", "P", "P", "P", "P", "Ga", "Ga", "Ga", "Ga", "P", "P", "P", "P", "In", "In", "In", "In", "P", "P", "P", "P", "Ga", "Ga", "Ga", "Ga", "P", "P", "P", "P", "In", "In", "In", "In", "P", "P", "P", "P", "Ga", "Ga", "Ga", "Gd", "P", "P", "P", "Si", "Si", "Gd", "P", "Gd", "Gd", "Si", "Si", "Si", "Si", "Gd", "Gd", "Gd", "Si", "Si", "Si", "Si", "Si", "Si", "Gd", "Gd", "Gd", "Si", "Si", "Si"], "cartesian_positions_angstrom": [[4.036, 2.736, -16.302], [6.731, 0.095, -16.311], [1.062, 2.359, -16.044], [6.404, 5.103, -15.948], [3.745, 7.784, -15.97], [3.404, 4.834, -15.461], [0.823, 7.407, -15.495], [6.142, 2.197, -15.422], [4.017, 2.818, -13.29], [1.038, 2.363, -13.271], [6.754, 0.116, -13.293], [1.405, 5.369, -13.257], [6.396, 5.254, -13.198], [3.871, 7.884, -13.076], [2.109, 0.784, -12.005], [7.083, 3.194, -11.797], [0.6, 7.305, -11.418], [3.191, 4.432, -11.2], [5.585, 6.004, -10.567], [2.343, 2.268, -9.862], [6.046, 1.238, -9.9], [1.867, 5.938, -9.578], [0.123, 2.0, -8.482], [7.638, 5.893, -8.421], [4.023, 6.162, -8.271], [4.214, 2.055, -8.236], [0.014, -0.05, -7.126], [-0.071, 3.963, -7.066], [4.011, 8.084, -6.922], [4.01, 4.098, -7.007], [6.058, 0.014, -5.71], [5.989, 4.002, -5.688], [1.969, 8.003, -5.716], [1.964, 4.004, -5.748], [6.003, 6.003, -4.164], [6.003, 2.001, -4.164], [2.001, 6.003, -4.164], [2.001, 2.001, -4.164], [8.004, 6.003, -2.616], [0.0, 2.001, -2.616], [4.002, 6.003, -2.616], [4.002, 2.001, -2.616], [0.0, 0.0, -1.308], [0.0, 4.002, -1.308], [4.002, 8.004, -1.308], [4.002, 4.002, -1.308], [6.003, 0.0, 0.0], [6.003, 4.002, 0.0], [2.001, 8.004, 0.0], [2.001, 4.002, 0.0], [6.003, 6.003, 1.549], [6.003, 2.001, 1.549], [2.001, 6.003, 1.549], [2.001, 2.001, 1.549], [8.004, 6.003, 3.098], [0.0, 2.001, 3.098], [4.002, 6.003, 3.098], [4.002, 2.001, 3.098], [0.0, 0.0, 4.406], [0.0, 4.002, 4.406], [4.002, 8.004, 4.406], [4.002, 4.002, 4.406], [5.994, 0.022, 5.706], [6.008, 3.992, 5.723], [2.005, 8.021, 5.723], [1.999, 3.972, 5.701], [1.979, 5.979, 7.214], [5.978, 6.024, 7.231], [1.99, 2.01, 7.303], [6.042, 1.994, 7.295], [7.985, 6.112, 8.747], [3.973, 5.961, 8.775], [4.027, 1.994, 8.841], [0.008, 1.956, 8.9], [7.932, 4.096, 9.944], [3.963, 3.993, 10.039], [0.514, 7.947, 10.283], [3.83, 7.95, 10.619], [1.902, 4.357, 11.275], [5.995, 4.02, 11.453], [6.515, 7.732, 11.774], [1.022, 2.963, 12.893], [6.323, 5.723, 12.948], [0.793, 7.808, 13.39], [3.691, 7.959, 13.405], [5.947, 2.012, 13.455], [3.362, 5.01, 13.533], [2.94, 2.011, 13.898], [0.416, 4.958, 14.206], [4.01, 3.074, 15.729], [6.822, 0.274, 15.627], [6.2, 5.327, 16.032], [3.724, 0.054, 16.183], [0.96, 2.702, 16.121], [0.788, 7.206, 16.405], [3.007, 5.102, 16.463], [6.0, 2.25, 16.572], [1.598, 0.616, 18.225], [4.464, 5.858, 18.348], [6.834, 3.614, 18.373], [3.877, 2.894, 18.749], [1.348, 5.627, 18.843], [6.645, 0.315, 18.742], [0.831, 2.606, 19.138], [3.577, 7.864, 19.166], [7.136, 6.132, 20.796]]}}], "notes_on_the_results": {"notes": ["in cells 1, 2 and 3 the two interfaces together are rich in the semiconductor's anions, as the search could choose among a face's endings and add atoms; a real contact with fewer to draw on could have another barrier", "at electron barriers under 0.15 eV the Fermi level is inside r²SCAN's own conduction band, whose electrons may hold the barrier up", "in 1 of its 3 cells the two crystals have mixed, so the interface isn't abrupt: the barrier there is that of the mixed layer found, and not of the contact's own crystal and face, and the interface energy includes the heat of that reaction, as far as this thin cell and short search let it go", "the search could add or remove atoms at the chemical potentials given, as if from a reservoir, and the interface energy includes what that gained; had the two crystals been their only source, with pure elements left over or the alloy's proportions shifted, the same cells would give 0.43 J/m², or less if those elements reacted in turn", "along (001) this ordered alloy is a stack of pure planes, and the search tried only three of each face's four endings, so which parent compound's layer meets the contact, and a surplus of up to a plane, may come from that limit or from only a slight preference"]}, "run_times": ["structure search with the learned potential PET-MAD, 3 runs (106 to 171 atoms): 479 to 1,113 s each on 16 vCPUs (AMD EPYC, Intel Xeon).", "r²SCAN relaxation in our DFT code, 3 runs (106 to 171 atoms): 201 to 1,265 s each on 16 vCPUs (AMD EPYC).", "r²SCAN single point in our DFT code, 3 runs (106 to 171 atoms): 304 to 1,125 s each on 16 vCPUs (AMD EPYC, Intel Xeon)."]}